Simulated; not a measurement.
{"formula": "KAl3(SO4)2(OH)6", "space_group": "R-3m", "property": "sound speeds, the Debye temperature, and rough estimates of the thermal conductivity", "method": {"name": "Christoffel's equation for sound, starting from the crystal as relaxed in SCAN", "program": "VASP 6.6.1", "run_in": "SCAN", "by_quantity": ["Debye temperature, longitudinal speed of sound, transverse speed of sound: SCAN, from the elastic constants"], "in_general": "The elastic constants, from strained cells in the ground state's own method, give the speeds and the Debye temperature. Cahill's model gives the conductivity of a glass, and Slack's formula a rough one for the crystal, with no scattering calculated and the anharmonicity guessed from Poisson's ratio. In our test on 51 measured crystals, with r²SCAN's elastic constants, Slack's was typically off by a factor of 2.6, either way. The ground state's own program gives the stresses. Our own scripts fit the elastic constants to them, and apply the published formulas."}, "structure": {"cell": {"a": 6.97, "c": 17.094}, "sites": [["K", "3a", 0, 0, 0], ["Al", "9d", 0.5, 0, 0.5], ["H", "18h", 0.1366, 0.8634, 0.5538], ["S", "6c", 0, 0, 0.3043], ["O", "6c", 0, 0, 0.3895], ["O", "18h", 0.1153, 0.8847, 0.7253], ["O", "18h", 0.1261, 0.8739, 0.1401]], "relaxed_in": "SCAN", "starting_structure": "a measured one from the Crystallography Open Database"}, "values": {"longitudinal_sound_speed_of_a_polycrystal_in_km/s": 7.02, "shear_sound_speed_of_a_polycrystal_in_km/s": 4.34, "Debye_mean_of_the_sound_speeds_in_km/s": 4.7, "highest_sound_speed_in_any_direction_in_km/s": 8.27, "lowest_sound_speed_in_any_direction_in_km/s": 3.86, "acoustic_impedance_of_a_polycrystal_in_MRayl": 20.1, "Debye_temperature_from_the_elastic_constants_in_K": 667, "least_lattice_thermal_conductivity_at_300_K_by_Cahill's_model_in_W/(m_K)": 1.52, "lattice_thermal_conductivity_at_300_K_by_Slack's_formula_in_W/(m_K)": 8.0}, "notes_on_the_results": {"notes": ["Sound, from the elastic constants by VASP's SCAN: in a polycrystal 7.02 km/s lengthwise and 4.34 in shear, from a bulk modulus of 69.2 GPa, a shear modulus of 54.1 GPa and a density of 2.87 g/cm³. Its acoustic impedance is 20.1 MRayl.", "The three waves' speeds in km/s are 8.25, 5.04 and 3.97 along a; 5.25, 4.04 and 4.04 along c. Over all directions they range from 3.86 to 8.27.", "Debye temperature: 667 K, from a mean speed of 4.70 km/s, which is over the single crystal's directions and weights the slowest waves most.", "Cahill's model gives 1.52 W/(m K) at 300 K for the conductivity that its lattice would have as a glass, which is roughly the least that it could have.", "Slack's formula gives 8 W/(m K) at 300 K, for 26 atoms in the primitive cell and a Grüneisen parameter of 1.25, which is only guessed from Poisson's ratio, 0.19. No scattering of phonons was calculated."]}, "run_times": {"this_calculation": ["The learned potential PET-OMat, finite-difference Hessian to precondition DFT's relaxation, 5 runs (26 atoms): 9 to 10 s each on 4 vCPUs (AMD EPYC), summing to 48 s.", "VASP, SCAN relaxation in a fixed cell for the elastic constants, 5 runs (26 atoms, 108 k-points): from 4.0 min (2 steps) to 14 min (6 steps) on 16 vCPUs (AMD EPYC), summing to 52 min.", "Together these used 14 vCPU-hours."]}}